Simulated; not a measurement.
{"formula": "KBaIrH6", "space_group": "F-43m", "property": "effective masses", "method": {"name": "r²SCAN without spin–orbit coupling or phonons, as the bare bands' conductivity masses, averaged over each edge's carriers at 300 K", "program": "The DFT code and BoltzTraP2 26.3.1"}, "notes": ["The distance to the next band is the least at one k-point, among the states within 0.1 eV of the edge.", "Spin–orbit coupling on its heavy atoms can change the masses markedly.", "Spin–orbit coupling splits a degenerate valence top, and in our tests on nine cubic crystals made the holes' density-of-states mass 1.8 times lighter.", "The remaining notes are on the crystal's structure and ground state.", "The gap in r²SCAN is typically 20 to 30% too narrow, by our tests.", "With spin–orbit coupling a gap in r²SCAN is usually too narrow, so it needn't be nearer the real one than the gap without."], "caution": "Some of these results are doubtful; see the notes after them.", "values": {"electron_mass_mₑ": 0.77, "electron_density_of_states_mass_mₑ": 1.6, "effective_density_of_conduction_states_at_300_K_per_cm3": 5.3e+19, "conduction_bottom_at": "X", "distance_to_the_next_conduction_band_eV": 1.78, "hole_mass_mₑ": 18, "hole_density_of_states_mass_mₑ": 26, "effective_density_of_valence_states_at_300_K_per_cm3": 3.2e+21, "valence_top_at": "Γ", "distance_to_the_next_valence_band_eV": 0.0}, "structure": {"cell": {"a": 8.016}, "sites": [["K", "4a", 0, 0, 0], ["Ba", "4b", 0.5, 0.5, 0.5], ["Ir", "4c", 0.25, 0.25, 0.25], ["H", "24g", 0.0408, 0.25, 0.25]], "relaxed_in": "r²SCAN", "starting_structure": "a calculated one, made by putting other elements into a structure from the Materials Project or the Crystallography Open Database and relaxing it with the learned potential PET-OMat"}, "ground_state": {"method": "r²SCAN", "program": "dft", "energy_above_hull_meV_per_atom": 0, "magnetic_order": "none"}, "notes_on_the_results": {"notes": ["Three bands meet at the valence top, to within 5 meV."], "on_the_method": {"known_error": "We have no test on bands as narrow as its holes', whose masses depend strongly on the functional, and whose real carriers often hop as small polarons."}}, "run_times": {"this_property": ["r²SCAN single point with band energies, 3 runs (9 atoms, 4×4×4 k-mesh): from 6 s (bands at 22 k-points) to 13 s (bands at 120 k-points) on 4 vCPUs (AMD EPYC), summing to 27 s.", "r²SCAN single point with band energies, 2 runs (9 atoms, 4×4×4 k-mesh, bands at 320 k-points): 6 to 8 s each on 16 vCPUs (AMD EPYC).", "BoltzTraP2, band interpolation and Boltzmann transport (9 atoms, 4 bands, 201 irreducible k-points): 7 s on 4 vCPUs (AMD EPYC).", "Together these used 6.0 vCPU-minutes."]}}